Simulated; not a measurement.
{"formula": "Sr2CrPuO6", "space_group": "P-1", "property": "electric field gradients and quadrupole couplings", "method": {"name": "r²SCAN+U (U = 1 eV on Cr and 1 eV on Pu)", "program": "dft", "known_error": "In our tests on 74 crystals, none a known magnet or with a U, 83 quadrupole couplings lay typically 10% from the measured ones, but small ones can be far off, and in four salts with nearly degenerate d orbitals Fe's Mössbauer splittings were mostly 1.6 to 3 times too large."}, "notes": ["The gradients are for atoms at rest. Vzz is the tensor's principal value of largest size. A coupling is the size of eQVzz/h, for the isotope's tabulated quadrupole moment Q (Stone, IAEA, INDC(NDS)-0833, 2021). A site's number counts its element's sites in the structure's order.", "Spin–orbit coupling is left out, which can move the gradients at and beside Pu. In our tests it moved some heavy elements' by next to nothing, and Bi's in Bi₂Se₃ by over half.", "The gradients are those of the magnetic state, whose order, uneven filling of the orbitals or slight distortion can give a site a gradient or an asymmetry that the structure's symmetry forbids. Where it makes a site's atoms differ, the largest is given. An NQR line leaves out the hyperfine field of that order, which would split it.", "The remaining notes are on the crystal's structure and ground state.", "In our tests on oxides, the gap in r²SCAN with a U missed measured ones by 0.5 eV on average, and was about as often too wide as too narrow.", "r²SCAN+U can choose the wrong magnetic order, or give one to a crystal that really has none."], "caution": "The crystal's structure or ground state is in some doubt; see the notes after the results.", "values": {"sites": {"Sr": {"Vzz_1e21_V_per_m2": -4.98, "asymmetry": 0.21, "isotope": "87Sr", "quadrupole_coupling_size_MHz": 36.8, "highest_NQR_line_MHz": 6.1}, "Cr": {"Vzz_1e21_V_per_m2": -0.38, "asymmetry": 0.56, "isotope": "53Cr", "quadrupole_coupling_size_MHz": 1.38, "highest_NQR_line_MHz": 0.726}, "Pu": {"Vzz_1e21_V_per_m2": null}, "O1": {"Vzz_1e21_V_per_m2": 3.47, "asymmetry": 0.18, "Vzz_axis": "towards a neighbouring Pu", "isotope": "17O", "quadrupole_coupling_size_MHz": 2.15, "highest_NQR_line_MHz": 0.64}, "O2": {"Vzz_1e21_V_per_m2": 3.81, "asymmetry": 0.0, "Vzz_axis": "along its bonds to Cr and Pu", "isotope": "17O", "quadrupole_coupling_size_MHz": 2.36, "highest_NQR_line_MHz": 0.708}, "O3": {"Vzz_1e21_V_per_m2": 3.41, "asymmetry": 0.12, "Vzz_axis": "towards a neighbouring Pu", "isotope": "17O", "quadrupole_coupling_size_MHz": 2.11, "highest_NQR_line_MHz": 0.632}}}, "structure": {"cell": {"a": 5.678, "b": 5.693, "c": 5.74, "alpha": 119.19, "beta": 119.58, "gamma": 90.12}, "sites": [["Sr", "2i", 0.2475, 0.7583, 0.5023], ["Cr", "1a", 0, 0, 0], ["Pu", "1e", 0.5, 0.5, 0], ["O", "2i", 0.2116, 0.3118, 0.0391], ["O", "2i", 0.2171, 0.2162, 0.4812], ["O", "2i", 0.294, 0.8094, 0.0014]], "relaxed_in": "r²SCAN+U (U = 1 eV on Cr and 1 eV on Pu)", "starting_structure": "a calculated one from the Alexandria database"}, "ground_state": {"method": "r²SCAN+U", "program": "dft", "energy_above_hull_meV_per_atom": 28, "magnetic_order": "antiferromagnetic"}, "notes_on_the_results": {"notes": ["In 10²¹ V/m², Vzz comes out as −8.52 (asymmetry 0.73) at Pu. That isn't given as a value, since the f shell may be partly filled, and this calculation can't be relied on for which of its orbitals are filled.", "By Löwdin's projections, O1's p orbital along the axis of Vzz holds 1.55 electrons, and the two across it 1.66 each on average; O2's p orbital along the axis of Vzz holds 1.56 electrons, and the two across it 1.68 each on average; O3's p orbital along the axis of Vzz holds 1.56 electrons, and the two across it 1.66 each on average. These counts move charge from anions to cations, so they compare only between sites with like neighbours, and to about 0.03 electron. In our tests an imbalance of under 0.2 electron followed the gradient poorly.", "The remaining notes are on the crystal's structure and ground state.", "The crystal's relaxation began in space group C2/m with 10 atoms in the primitive cell, and didn't keep that symmetry.", "The ground state's moments on plutonium are the spins alone, without the orbital moments that spin–orbit coupling brings. The real moments on plutonium, and their order, may be quite different, or they may vanish.", "Against the structure on which the magnetic orders were first compared, the lowest one's relaxation strains the crystal by up to 1.4% and shifts atoms by up to 0.18 Å.", "The electrons with a U may settle in several states, and this is the lowest that a search found in this cell. An order of f orbitals can distort a crystal far more here than it really does."]}, "run_times": {"this_property": ["r²SCAN+U single point with electric field gradients (20 atoms, 192 k-points, spin-polarised): 4.1 min on 16 vCPUs (Intel Xeon).", "r²SCAN+U single point (20 atoms, 192 k-points, spin-polarised): 2.6 min on 16 vCPUs (Intel Xeon).", "Together these used 1.8 vCPU-hours."]}}